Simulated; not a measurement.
{"material": "amorphous SiO₂/largely crystalline HfO₂ with an oxide layer of 50% Dy and 50% Mg", "family": "dipole layers between amorphous silica and largely crystalline hafnia", "design": {"dopant": "Mg", "codopant": "Dy", "share": 50}, "added_cations_1e14_per_cm2": {"Dy": 3.63, "Mg": 3.63}, "method": "Learned potentials made this structure. NEP89 quenched the two films, and PET-MAD relaxed them, and then, with every mass set to 25 u, melted the middle of the stack at 5000 K, held it at 3200 K for 4.5 ps, cooled it to 1400 K in 9 ps and then to 100 K, and relaxed it. r²SCAN in our DFT code at 500 eV (PAW, Γ point, dipole correction) then relaxed it for up to 12 steps, towards 0.12 eV/Å. Atoms tagged 0 stayed where the potentials put them, and those tagged 2 moved as one body. The undoped stacks' and crystalline oxides' values were calculated beforehand in our DFT code, with the same PAW files. A threshold shift is the vacuum step of a blank, which is the same stack with a layer of HfO₂, less this stack's. The learned potential is poor for open 4f shells, so it melted Y in place of Dy, and only the DFT relaxation tells the two apart. There Dy is trivalent, with its 4f electrons held in the core, so their levels are left out of the gap.", "check_against_measurements": "This method missed its check: for six elements, differences between mean shifts were 0.32 V off, where 0.25 was allowed and predicting no change gives 0.44. That supports a large change's direction, and not its size. The other quantities are unchecked. Measured with Dy alone, in other stacks: about −0.25 V from a 1 nm cap, of which an unknown share reached the interface (Van Elshocht et al., Journal of Vacuum Science and Technology B 27, 209, 2009).", "limits": "There is no silicon channel, gate metal or fixed charge, and the layer was put at the interface by hand. The potentials have no explicit long-range electrostatics. PET-MAD's energies favour large dipoles more than r²SCAN's do, so it probably exaggerates differences between layers. The slab's free faces can set its gap. The melt's height is fixed by an assumed volume for each oxide, which the added thickness mostly repeats.", "note": "This is one small glass. Its step scatters from glass to glass by 0.6 to 1.2 V, depending on the layer, so only the mean of many is a prediction. A state's shares are as our DFT code divides it among the atoms, and another division would give other shares.", "caution": "Some of these results are doubtful; see the notes after them.", "zero_of_the_shifts": "The blank only adds HfO₂ to HfO₂, which should shift nothing, yet its vacuum step lies 0.26 ± 0.05 V from that of the stack with no layer, for an unknown cause. So the zero of these shifts is unsure by about that much, and those from the blank were mostly more negative than the measured ones.", "threshold_shift_of_all_cells_V": {"mean": -0.388, "standard_error": 0.078, "cells": 128, "mean_from_the_stack_with_no_layer": -0.124}, "r2SCAN": {"vacuum_step_hafnia_less_silica_eV": -2.224, "slab_gap_eV": 3.965, "highest_filled_state_shares": {"Si": 0.03, "O": 0.95, "Hf": 0.0, "Mg": 0.01, "Dy": 0.0}, "lowest_empty_state_shares": {"Si": 0.0, "O": 0.4, "Hf": 0.59, "Mg": 0.0, "Dy": 0.0}, "threshold_shift_V": 0.292, "largest_force_left_eV_per_angstrom": 0.091, "dopants": {"Dy": {"effective_coordination_number": 4.64, "oxygen_bond_angstrom": 2.21, "share_of_its_oxygens_on_Si": 0.72, "share_of_its_oxygens_on_Hf": 0.33}, "Mg": {"effective_coordination_number": 3.84, "oxygen_bond_angstrom": 1.97, "share_of_its_oxygens_on_Si": 0.53, "share_of_its_oxygens_on_Hf": 0.47}}, "Si_O_Si_bridges": 40, "oxygens_on_one_Si": 16, "O_O_bonds": 0}, "structure_from_the_learned_potentials": {"cell_angstrom": [10.5, 10.5, 29.0], "elements": "Si O O O O Si Si O O O Si O Si O O Si Si O Si Si O O O O O O O Si O O Si O O O O O O O Si O Si Si O O Si O Si O O O O Si O O O O Si O O O Si O O Si O O Si O O Si Si Si O Hf Hf O O O O O O O O Hf O Hf O O O O O Hf O Hf O Hf O O O O O Hf Hf O O Hf Hf O O O O O Hf Hf O O O O Hf Hf O O O O Hf Hf O O O O Hf Hf O O Hf Hf O Hf Hf O O O Hf O O Mg Mg O O O Dy Dy Mg O Dy O O O Mg O O Dy", "tags": "000001011011011100101010101100101100001101100101011011011110000110100100221222121111112221212121122121112212111222111122122112111222222112212211111111111111111111", "positions_angstrom": [[2.89, 8.423, 5.974], [7.888, 6.806, 6.322], [8.286, 2.009, 7.3], [9.665, 8.575, 5.826], [4.387, 8.602, 5.398], [4.755, 3.269, 14.986], [6.776, 9.222, 8.855], [4.369, 3.798, 9.695], [1.576, 6.024, 15.33], [8.072, 8.752, 7.992], [1.07, 0.493, 14.223], [8.898, 3.405, 9.799], [1.938, 3.24, 7.041], [7.158, 0.172, 9.398], [8.594, 5.744, 14.039], [9.164, 5.02, 10.006], [1.843, 8.073, 8.515], [3.144, 2.26, 6.561], [8.669, 6.55, 12.65], [1.388, 6.0, 6.516], [6.046, 1.998, 10.788], [4.971, 0.527, 5.809], [2.35, 7.833, 12.962], [1.742, 9.541, 5.617], [8.33, 5.698, 11.234], [8.966, 5.626, 8.51], [0.185, 5.082, 10.558], [0.857, 4.041, 11.62], [0.643, 9.047, 7.974], [0.4, 2.81, 6.737], [9.721, 2.066, 10.179], [2.182, 4.626, 6.278], [4.975, 7.883, 12.282], [0.66, 4.505, 13.137], [7.006, 9.18, 5.564], [5.868, 2.868, 6.253], [1.496, 6.551, 8.047], [10.315, 5.756, 6.218], [3.872, 8.083, 13.487], [6.428, 8.272, 10.116], [8.16, 8.385, 6.397], [7.133, 0.77, 10.87], [6.057, 4.132, 14.923], [10.125, 0.452, 6.346], [8.85, 5.644, 6.887], [3.094, 1.672, 10.435], [0.329, 9.528, 6.436], [1.864, 8.352, 10.089], [4.987, 1.571, 8.312], [8.695, 1.14, 11.104], [4.027, 6.95, 14.683], [9.874, 1.693, 7.318], [0.349, 2.517, 11.243], [6.429, 10.176, 11.898], [2.157, 7.042, 5.538], [7.601, 7.824, 12.521], [6.371, 8.471, 11.737], [2.415, 4.082, 11.243], [10.144, 7.274, 12.515], [5.635, 9.435, 7.728], [4.702, 1.822, 6.72], [6.578, 3.609, 8.614], [3.113, 8.473, 7.591], [3.173, 5.913, 15.643], [1.748, 10.15, 15.503], [1.97, 3.516, 8.626], [2.887, 3.192, 9.967], [10.328, 1.296, 8.803], [8.047, 4.34, 6.423], [5.49, 2.712, 9.376], [7.188, 3.207, 7.145], [5.518, 9.542, 6.115], [3.524, 2.133, 21.774], [0.023, 0.662, 23.167], [1.734, 7.569, 18.264], [7.019, 2.132, 21.778], [5.268, 4.62, 23.544], [5.274, 7.061, 23.594], [3.344, 8.895, 17.898], [5.275, 9.869, 23.54], [4.263, 2.384, 13.72], [3.412, 6.442, 17.222], [8.909, 8.804, 19.849], [3.464, 10.178, 19.524], [5.408, 8.966, 16.356], [0.052, 4.942, 19.384], [0.02, 4.66, 21.587], [0.018, 7.384, 21.781], [0.028, 9.911, 21.582], [0.025, 1.221, 17.9], [1.776, 9.866, 23.538], [5.138, 7.796, 18.005], [3.521, 4.661, 21.588], [3.618, 4.89, 19.52], [0.021, 2.135, 21.78], [7.106, 4.943, 19.293], [1.729, 3.535, 19.987], [3.522, 7.381, 21.784], [8.769, 4.62, 23.542], [8.908, 3.55, 19.597], [7.026, 7.38, 21.775], [1.756, 2.28, 18.392], [8.809, 7.51, 18.084], [0.276, 8.969, 17.865], [1.776, 1.808, 23.59], [3.524, 0.662, 23.165], [5.162, 2.315, 18.169], [8.767, 7.064, 23.602], [8.776, 6.052, 19.696], [3.348, 1.013, 17.916], [8.755, 0.869, 19.705], [3.528, 9.906, 21.583], [7.022, 5.914, 23.171], [8.77, 3.25, 22.069], [5.244, 3.56, 19.96], [7.001, 8.621, 18.276], [0.563, 3.806, 17.716], [0.063, 6.421, 17.9], [7.02, 0.664, 23.169], [8.771, 8.5, 22.066], [5.04, 8.732, 19.858], [1.769, 4.616, 23.542], [8.775, 9.873, 23.534], [5.276, 6.043, 19.191], [8.718, 2.315, 17.883], [1.771, 8.497, 22.066], [1.79, 8.75, 19.94], [8.752, 8.49, 16.299], [3.496, 3.533, 18.077], [5.269, 1.813, 23.597], [5.27, 3.252, 22.069], [5.274, 8.498, 22.068], [1.765, 7.058, 23.596], [7.022, 9.91, 21.586], [0.017, 5.912, 23.172], [7.138, 10.233, 19.499], [5.336, 0.778, 19.501], [1.772, 3.25, 22.067], [3.518, 5.912, 23.174], [0.898, 1.996, 14.767], [8.769, 1.813, 23.596], [7.023, 4.658, 21.587], [10.476, 10.255, 19.468], [6.867, 3.387, 18.002], [7.327, 0.761, 17.568], [10.419, 9.326, 15.86], [7.61, 4.921, 15.608], [3.514, 4.338, 15.409], [1.933, 6.064, 19.592], [4.888, 2.047, 16.145], [3.848, 10.421, 15.948], [0.867, 9.025, 11.897], [1.106, 6.382, 13.453], [8.887, 3.418, 16.21], [0.319, 3.934, 15.336], [10.288, 10.019, 13.956], [1.906, 0.35, 12.809], [1.725, 0.819, 19.846], [7.215, 9.589, 16.451], [7.433, 6.047, 17.495], [4.132, 9.642, 13.871], [3.956, 0.951, 12.273]]}, "structure_after_r2SCAN": {"cell_angstrom": [10.5, 10.5, 29.0], "elements": "Si O O O O Si Si O O O Si O Si O O Si Si O Si Si O O O O O O O Si O O Si O O O O O O O Si O Si Si O O Si O Si O O O O Si O O O O Si O O O Si O O Si O O Si O O Si Si Si O Hf Hf O O O O O O O O Hf O Hf O O O O O Hf O Hf O Hf O O O O O Hf Hf O O Hf Hf O O O O O Hf Hf O O O O Hf Hf O O O O Hf Hf O O O O Hf Hf O O Hf Hf O Hf Hf O O O Hf O O Mg Mg O O O Dy Dy Mg O Dy O O O Mg O O Dy", "tags": "000001011011011100101010101100101100001101100101011011011110000110100100221222121111112221212121122121112212111222111122122112111222222112212211111111111111111111", "positions_angstrom": [[2.89, 8.423, 5.974], [7.888, 6.806, 6.322], [8.286, 2.009, 7.3], [9.665, 8.575, 5.826], [4.387, 8.602, 5.398], [4.722, 3.301, 14.641], [6.776, 9.222, 8.855], [4.393, 3.806, 9.697], [1.554, 6.126, 15.174], [8.072, 8.752, 7.992], [1.071, 0.643, 13.991], [8.864, 3.393, 9.808], [1.938, 3.24, 7.041], [7.168, 0.17, 9.387], [8.712, 5.735, 13.951], [9.148, 5.005, 9.98], [1.843, 8.073, 8.515], [3.144, 2.26, 6.561], [8.63, 6.577, 12.579], [1.388, 6.0, 6.516], [6.048, 1.969, 10.771], [4.971, 0.527, 5.809], [2.231, 7.908, 12.833], [1.742, 9.541, 5.617], [8.316, 5.7, 11.194], [8.966, 5.626, 8.51], [0.19, 5.087, 10.447], [0.872, 4.075, 11.517], [0.643, 9.047, 7.974], [0.4, 2.81, 6.737], [9.712, 2.067, 10.17], [2.182, 4.626, 6.278], [4.855, 7.852, 12.051], [0.644, 4.629, 12.987], [7.006, 9.18, 5.564], [5.868, 2.868, 6.253], [1.496, 6.551, 8.047], [10.315, 5.756, 6.218], [3.781, 8.088, 13.263], [6.474, 8.231, 10.079], [8.16, 8.385, 6.397], [7.145, 0.751, 10.861], [6.006, 4.193, 14.536], [10.125, 0.452, 6.346], [8.85, 5.644, 6.887], [3.077, 1.659, 10.291], [0.329, 9.528, 6.436], [1.887, 8.373, 10.076], [4.987, 1.571, 8.312], [8.705, 1.122, 11.101], [3.998, 6.97, 14.452], [9.874, 1.693, 7.318], [0.342, 2.544, 11.217], [6.427, 10.13, 11.855], [2.157, 7.042, 5.538], [7.439, 7.732, 12.566], [6.309, 8.428, 11.679], [2.433, 4.081, 11.197], [10.028, 7.415, 12.383], [5.635, 9.435, 7.728], [4.702, 1.822, 6.72], [6.578, 3.609, 8.614], [3.113, 8.473, 7.591], [3.152, 5.908, 15.374], [1.746, 10.261, 15.241], [1.97, 3.516, 8.626], [2.908, 3.2, 9.925], [10.328, 1.296, 8.803], [8.047, 4.34, 6.423], [5.496, 2.708, 9.368], [7.188, 3.207, 7.145], [5.518, 9.542, 6.115], [3.522, 2.192, 21.365], [0.021, 0.722, 22.758], [1.725, 7.589, 17.861], [7.017, 2.192, 21.369], [5.266, 4.679, 23.135], [5.272, 7.12, 23.186], [3.345, 8.907, 17.486], [5.273, 9.929, 23.131], [4.231, 2.344, 13.436], [3.466, 6.376, 16.959], [8.909, 8.847, 19.449], [3.454, 10.198, 19.118], [5.415, 9.024, 15.992], [0.038, 4.992, 19.01], [0.018, 4.72, 21.178], [0.016, 7.443, 21.372], [0.027, 9.971, 21.174], [-0.0, 1.247, 17.514], [1.774, 9.926, 23.129], [5.155, 7.822, 17.615], [3.519, 4.72, 21.179], [3.606, 4.958, 19.093], [0.019, 2.194, 21.372], [7.083, 4.994, 18.93], [1.724, 3.577, 19.585], [3.52, 7.441, 21.375], [8.767, 4.679, 23.133], [8.899, 3.59, 19.249], [7.024, 7.439, 21.366], [1.742, 2.315, 17.995], [8.79, 7.546, 17.693], [0.285, 9.003, 17.491], [1.774, 1.868, 23.181], [3.522, 0.722, 22.756], [5.156, 2.36, 17.826], [8.766, 7.124, 23.192], [8.748, 6.098, 19.312], [3.358, 1.058, 17.563], [8.739, 0.904, 19.332], [3.526, 9.966, 21.174], [7.02, 5.973, 22.762], [8.768, 3.309, 21.66], [5.223, 3.618, 19.563], [7.003, 8.652, 17.891], [0.526, 3.846, 17.365], [0.033, 6.456, 17.533], [7.018, 0.724, 22.76], [8.769, 8.559, 21.657], [5.048, 8.781, 19.453], [1.767, 4.676, 23.134], [8.774, 9.932, 23.125], [5.289, 6.104, 18.864], [8.688, 2.333, 17.55], [1.769, 8.557, 21.657], [1.793, 8.786, 19.535], [8.763, 8.539, 15.927], [3.481, 3.569, 17.69], [5.267, 1.872, 23.188], [5.269, 3.311, 21.66], [5.272, 8.557, 21.658], [1.763, 7.118, 23.187], [7.02, 9.969, 21.177], [0.015, 5.972, 22.763], [7.124, 10.262, 19.098], [5.334, 0.812, 19.132], [1.77, 3.31, 21.658], [3.517, 5.971, 22.765], [0.958, 2.144, 14.549], [8.768, 1.872, 23.187], [7.021, 4.717, 21.178], [10.472, 10.298, 19.072], [6.86, 3.432, 17.649], [7.314, 0.791, 17.193], [10.404, 9.462, 15.566], [7.544, 4.898, 15.345], [3.466, 4.352, 15.058], [1.91, 6.112, 19.212], [4.91, 2.113, 15.816], [3.868, 10.501, 15.613], [0.786, 9.138, 11.741], [0.977, 6.504, 13.324], [8.817, 3.392, 15.873], [0.212, 4.044, 15.083], [10.236, 10.237, 13.738], [1.895, 0.413, 12.592], [1.716, 0.86, 19.443], [7.219, 9.634, 16.047], [7.377, 6.095, 17.118], [4.094, 9.637, 13.61], [3.979, 0.864, 12.036]]}, "notes_on_the_results": {"known_limit": "Where our DFT code holds a lanthanide's 4f shell in the core, it uses pslibrary's PAW files with an added f projector. That projector was set by agreement with VASP, so a repeat in VASP isn't wholly independent. "}, "run_times": ["melt and quench of 2 cells with the learned potential PET-MAD, 64 runs (162 atoms): 2,444 to 7,464 s each on 4 vCPUs (AMD EPYC, Intel Xeon).", "r²SCAN relaxation in our DFT code, 128 runs (162 atoms): 111 to 1,557 s each on 16 vCPUs (AMD EPYC, Intel Xeon).", "HSE06 single point in our DFT code, 4 runs (162 atoms): 434 to 1,188 s each on 16 vCPUs (AMD EPYC, Intel Xeon)."]}